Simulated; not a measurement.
{"formula": "CsAcF4", "space_group": "P4/mmm", "property": "Bader charges", "method": {"name": "r²SCAN, with Bader's analysis of the density", "program": "our DFT code", "known_error": "In our tests on over 100 crystals, our DFT code's and VASP's mean charges of an element differed by 0.01 e in the median, and by about 0.3 e at most, in perchlorates, where our DFT code's match a calculation with all the electrons."}, "notes": ["A Bader charge is not an oxidation state: in a salt it's usually smaller, and in an alloy it also counts how the atoms share the space.", "Our own script averages the atoms' charges, and gives any maximum of the density on a bond between two like atoms of a non-metal or metalloid to those atoms.", "The values leave out spin–orbit coupling.", "The remaining notes are on the crystal's structure and ground state.", "The gap of a halide in r²SCAN is typically 25 to 35% too narrow, by our tests."], "caution": "The crystal's structure or ground state is in some doubt; see the notes after the results.", "values": {"mean_charges_e": {"Cs": 0.92, "Ac": 2.48, "F": -0.85}, "mean_basin_volumes_Å3": {"Cs": 34.4, "Ac": 21.7, "F": 16.4}}, "structure": {"cell": {"a": 4.254, "c": 6.999}, "sites": [["Cs", "1a", 0, 0, 0], ["Ac", "1d", 0.5, 0.5, 0.5], ["F", "4i", 0, 0.5, 0.3042]], "relaxed_in": "r²SCAN", "starting_structure": "a calculated one from the Open Quantum Materials Database"}, "ground_state": {"method": "r²SCAN", "program": "our DFT code", "energy_above_hull_meV_per_atom": 25, "magnetic_order": "none"}, "notes_on_the_results": {"notes": ["The basins leave out 4% of the cell, where the density is under 0.001 electrons per bohr³.", "The remaining notes are on the crystal's structure and ground state.", "The crystal lies 25 meV per atom above another structure of this formula, one built by analogy with a form of KLaF₄, in space group Pnma."]}, "run_times": {"this_property": ["Our DFT code, r²SCAN single point with Bader charges (6 atoms, 294 k-points): 15 s on 4 vCPUs (Intel Xeon)."]}}